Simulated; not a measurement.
{"formula": "Mg4Ag5Au", "space_group": "C2/m", "property": "optical response and colour of a metal", "method": {"name": "r²SCAN", "program": "dft", "known_error": "In our tests on 21 metals, its reflectance near 633 nm missed the measured one by 4 percentage points in the median, but by 19 to 28 in copper, TiN and AuAl₂, and in an earlier test by 38 in VN."}, "notes": ["The spectrum is that of independent particles, without local fields or spin–orbit coupling. The free electrons' damping isn't calculated, but taken as 0.1 eV. The transitions between bands are smeared by 0.1 eV, and their lifetimes, which would smooth peaks and dips, are left out.", "A reflectance is a flat surface's at normal incidence, and the colour is that of its mirror reflection in daylight. They and ε are means over polarisations. The film is free-standing and has that mean ε, and the sunlight is AM1.5G. The sphere is far smaller than the wavelength, and a value for a range is a mean over photon energy. The dip is the lowest clear local minimum from 390 to 750 nm, and its place is only rough.", "r²SCAN puts the filled d bands of Ag too high, so any transitions from them begin too low, in a true metal by some tenths of an eV.", "The lowest plasmon is taken as the first energy at which ε₁ rises through zero with an ε₂ under 2, or under 5 if that zero is sharp. The strongest peak of energy loss can lie far higher."], "structure": {"cell": {"a": 14.02, "b": 4.606, "c": 5.719, "beta": 106.37}, "sites": [["Mg", "4i", 0.1947, 0, 0.7962], ["Mg", "4i", 0.405, 0, 0.6095], ["Ag", "2a", 0, 0, 0], ["Ag", "4i", 0.2046, 0, 0.3027], ["Ag", "4i", 0.3951, 0, 0.094], ["Au", "2c", 0, 0, 0.5]], "relaxed_in": "r²SCAN", "starting_structure": "a calculated one from the Alexandria database"}, "values": {"unscreened_plasma_energy_of_free_electrons_eV": 7.78, "least_unscreened_plasma_energy_over_polarisations_eV": 7.59, "polarisation_of_plasmon_and_onset": "none, as they are those of the mean ε", "lowest_plasmon_eV": 7.78, "interband_onset_eV": null, "reflectance_percent": {"450 nm": 77, "550 nm": 73, "633 nm": 74, "650 nm": 75}, "permittivity_at_633_nm": {"ε1": -14, "ε2": 11}, "dip_in_reflectance": {"wavelength_nm": 580, "reflectance_percent": 72}, "interband_ε2": {"0.5 eV": 74, "0.75 eV": 32, "1 eV": 13, "1.25 eV": 7.1, "1.5 eV": 6.5, "2 eV": 11, "3 eV": 4.1, "5 eV": 3.2}, "plasmonic_quality_−ε1/ε2_at_633_nm": 1.2, "colour_CIELAB": {"L*": 89, "a*": 0, "b*": -3, "C*": 3}, "sunlight_absorbed_by_an_opaque_piece_percent": 16, "daylight_through_a_10_nm_film_percent": 29, "width_of_hyperbolic_range_eV": 0.0, "absorption_of_a_small_sphere_in_water_um2_per_um3": {"400 to 700 nm": 16, "700 to 1350 nm": 1.7}, "mean_interband_ε2_from_800_to_2500_nm": 21}, "ground_state": {"method": "r²SCAN", "program": "dft", "energy_above_hull_meV_per_atom": 31, "magnetic_order": "none"}, "notes_on_the_results": {"notes": ["The free electrons' plasma energy is 7.78 eV (8.0 along b, 7.7 nearly perpendicular to the ab plane and 7.6 at 3° from a). With the transitions between bands, the lowest plasmon lies at 7.78 eV, where the mean ε₁ rises through zero and ε₂, with the free electrons' part, is 1.5.", "Up to 8 eV, the mean ε₂ of the transitions between bands has local peaks of 12 at 2.2 eV and 3.9 at 4.5 eV. It is already over 1 at 0.3 eV, the lowest energy that is looked at, so no onset is given. A clear window, in which it stays under 1 just above the plasmon, is looked for only where the plasmon lies under 5 eV.", "At 633 nm, depending on the polarisation, the reflectance runs from 71 to 75%, a contrast of 4 points.", "Between 0.5 and 5 eV, a small sphere of it in water absorbs with its most prominent peak at 3.76 eV, where its cross-section for each volume is 176 μm² per μm³ and ε is −3.4 + 2.2i for the polarisation that absorbs most. The sphere's plasmon needs ε₁ near −3.5 and a small ε₂.", "From 7.72 eV to 7.82 eV, ε₁ is negative for one polarisation and positive for another. But to count as hyperbolic it has to be larger in size than ε₂ in both, and no such range is 0.05 eV wide. Within that stretch it comes nearest at 7.78 eV, where ε is −0.03 + 1.5i along b and 0.04 + 1.5i at 39° from a."]}, "run_times": {"this_property": ["r²SCAN single point with independent-particle optics (10 atoms, 360 k-points, 180-point k-mesh for the optics, 132 bands, k·p interpolation between the k-points): 43 s on 16 vCPUs (AMD EPYC)."]}}